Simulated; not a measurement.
{"formula": "ZnSeO3", "space_group": "Pnma", "property": "Seebeck coefficient against doping and temperature", "of": {"carriers": "electrons"}, "method": {"name": "Boltzmann equation at a constant relaxation time, on HSE06's bands with spin–orbit coupling, as our own script fitted them to its levels and r²SCAN's", "program": "The DFT code and BoltzTraP2 26.3.1", "known_error": "In our only tests with gaps over 1 eV in r²SCAN, on three oxides and TiCoSb, whose gaps reach 2.2 eV, it fell short of all 14 measured coefficients, typically by a third."}, "notes": ["BoltzTraP2 interpolated the bands from 237 k-points that symmetry leaves distinct, and misses further points near the edges by about 1 meV.", "Each mass is that of one parabolic band with as many electrons and the same conductivity or Seebeck coefficient.", "The values without an axis are for grains of all orientations side by side.", "While one sign of carrier conducts, the coefficient depends on how the relaxation time changes with energy, and not on its length. The second set of values has scattering in proportion to the density of states, which in doped crystals missed measurements by more, nearly always falling short, and sometimes had the wrong sign.", "Doping only moves the Fermi level in the static crystal's bands, which is crude at 10²¹ per cm³. Phonon drag and polarons are left out, and whether the crystal can be so doped or so heated isn't calculated.", "The remaining notes are on the crystal's structure and ground state.", "A real form can lie above another if it is made at high pressure or temperature. DFT can also misrank two forms, as r²SCAN puts rutile above anatase, and hcp Co above bcc.", "The gap in r²SCAN is typically 20 to 30% too narrow, by our tests."], "caution": "Some of these results are doubtful; see the notes after them.", "values": {"net_doping_per_cm3": [1e+18, 1e+19, 1e+20, 1e+21], "seebeck_coefficient_microvolt_per_K": {"300 K": [-585, -388, -205, -70], "600 K": [-688, -490, -296, -126], "900 K": [-743, -544, -348, -163]}, "seebeck_coefficient_with_scattering_by_density_of_states_microvolt_per_K": {"300 K": [-493, -299, -137, -32], "600 K": [-613, -416, -226, -73], "900 K": [-676, -478, -283, -111]}, "seebeck_coefficient_by_axis_microvolt_per_K": {"a": {"300 K": [-584, -388, -205, -72], "600 K": [-692, -494, -300, -131], "900 K": [-750, -552, -356, -173]}, "b": {"300 K": [-588, -392, -207, -69], "600 K": [-688, -490, -296, -123], "900 K": [-740, -542, -345, -159]}, "c": {"300 K": [-580, -383, -201, -67], "600 K": [-683, -486, -291, -121], "900 K": [-736, -537, -341, -155]}}, "conductivity_over_relaxation_time_1e18_per_ohm_m_s": {"300 K": [0.034, 0.33, 3.2, 28], "600 K": [0.029, 0.29, 2.9, 26], "900 K": [0.026, 0.26, 2.6, 23]}, "conductivity_over_relaxation_time_by_axis_1e18_per_ohm_m_s": {"a": {"300 K": [0.035, 0.35, 3.4, 30], "600 K": [0.031, 0.31, 3.1, 28], "900 K": [0.028, 0.28, 2.8, 26]}, "b": {"300 K": [0.042, 0.42, 4.1, 35], "600 K": [0.037, 0.37, 3.6, 32], "900 K": [0.032, 0.32, 3.2, 29]}, "c": {"300 K": [0.023, 0.23, 2.2, 18], "600 K": [0.02, 0.2, 1.9, 17], "900 K": [0.017, 0.17, 1.7, 15]}}, "fermi_level_above_the_conduction_band_bottom_eV": {"300 K": [-0.1, -0.04, 0.03, 0.16], "600 K": [-0.27, -0.16, -0.03, 0.14], "900 K": [-0.47, -0.29, -0.11, 0.1]}, "conductivity_mass_in_electron_masses": {"300 K": [0.84, 0.84, 0.88, 1.0], "600 K": [0.96, 0.96, 0.98, 1.1], "900 K": [1.1, 1.1, 1.1, 1.2]}, "seebeck_mass_in_electron_masses": {"300 K": [2.0, 2.0, 2.2, 2.4], "600 K": [2.3, 2.3, 2.3, 2.4], "900 K": [2.3, 2.3, 2.3, 2.3]}, "highest_power_factor_over_relaxation_time_1e10_W_per_m_K2_s": {"300 K": 16, "600 K": 41, "900 K": 62}, "doping_at_that_power_factor_per_cm3": {"300 K": 3e+20, "600 K": 7e+20, "900 K": 1e+21}, "seebeck_coefficient_at_that_power_factor_microvolt_per_K": {"300 K": -130, "600 K": -145, "900 K": -163}, "gap_of_these_bands_eV": 5.17}, "structure": {"cell": {"a": 5.929, "b": 7.661, "c": 5.046}, "sites": [["Zn", "4a", 0, 0, 0], ["Se", "4c", 0.0271, 0.25, 0.484], ["O", "4c", 0.0743, 0.25, 0.8203], ["O", "8d", 0.1878, 0.0777, 0.3679]], "relaxed_in": "r²SCAN", "starting_structure": "a calculated one from the Materials Project"}, "ground_state": {"method": "r²SCAN", "program": "dft", "energy_above_hull_meV_per_atom": 44, "magnetic_order": "none"}, "notes_on_the_results": {"notes": ["The bands are r²SCAN's, corrected by a fit to HSE06's own levels at 40 k-points. Near the edges the fit misses a point that is left out of it by about 3 meV, on average.", "The bands have a gap of 5.17 eV, against a gap of 4.19 eV in r²SCAN with spin–orbit coupling.", "Within 0.3 eV of their bottom, the conduction bands have minima at a point near k = (0.25, 0, 0) (2 valleys) and at the zone-boundary point k = (0, 0.5, 0.5) (one valley, shared by 2 bands, 0.02 eV higher). Here k is in the reciprocal axes of the conventional cell. Valleys with a barrier of under 15 meV between them count as one.", "The highest power factor is sought among the dopings of 10¹⁷ to 10²¹ per cm³ that give the coefficient the carriers' own sign, and leave the Fermi level within 0.5 eV of the gap. At 900 K it is still rising at one of those limits.", "The remaining notes are on the crystal's structure and ground state.", "The crystal lies 44 meV per atom above another structure of this formula, a measured one (COD 9017370) in space group Pbca."]}, "run_times": {"this_property": ["r²SCAN+SOC single point with band energies, 8 runs (20 atoms, 54 k-points): from 10 s (bands at 8 k-points) to 37 s (bands at 64 k-points) on 16 vCPUs (AMD EPYC), summing to 3.3 min.", "Gaussian-process model of a hybrid's correction to the bands, 3 runs: 2 s each on 4 vCPUs (Intel Xeon), summing to 6 s.", "HSE06+SOC single point with band energies, 4 runs (20 atoms, 24 k-points, light settings): from 59 s (bands at 6 k-points) to 71 s (bands at 9 k-points) on 32 vCPUs (AMD EPYC), summing to 4.3 min.", "BoltzTraP2, band interpolation and Boltzmann transport (20 atoms, 14 bands, 237 irreducible k-points): 6 s on 4 vCPUs (Intel Xeon).", "BoltzTraP2, band interpolation and search for valleys (20 atoms, 14 bands, 237 irreducible k-points): 4 s on 4 vCPUs (Intel Xeon).", "Together these used 3.2 vCPU-hours."]}}